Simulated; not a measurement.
{"material": "Pm-3m MgAg(100) on R32 Ni₃Se₂(10-11)", "family": "joints between two conductors", "design": {"substrate": "Ni3Se2", "film": "MgAg", "fit": 1}, "method": "One abrupt interface between two stoichiometric slabs in vacuum, at 0 K, with the film strained to the substrate. Indices are on the axes of each space group's standard setting. Each crystal was relaxed beforehand in r²SCAN+rVV10 in VASP. The learned potential PET-MAD ranked its faces and endings, and with D3 chose the arrangement, and but for magnetic metals and some other magnets set the film's thinning and inner displacements and each slab's far face, which DFT holds as they are. r²SCAN+rVV10 in our DFT code (PAW, 480 eV, dipole correction) relaxed up to 6 Å on each side of the interface, and the same atoms of each slab alone, for up to three pairs of endings. The values are those of the pair with the highest work of separation less the cost of its two cuts, which is the potential's less what the bare slabs gain in DFT.", "check_against_measurements": {"summary": "The works were compared with published values for 30 pairs. The 6 pairs of solid elements, whose values rest on estimated surface energies, were 0.27 J/m² off (root mean square), but the 24 of a metal on a carbide, nitride or boride, mostly measured as liquid drops and then raised by 28% (the median by which the solid metals' calculated surface energies exceed their liquids' measured surface tensions), were 1.3 J/m² too high on average, and their differences hardly beat predicting none (1.15 against 1.26 J/m²). The work functions of 41 faces, nearly all of elements, were 0.31 eV off, and 0.11 eV too low on average. Works between other compounds, and the distance, are unchecked. About a fifth of the library was added after this comparison: most of its magnets, ordered alloys and semimetals, every crystal of over 24 atoms, and those with Pr, Nd or a noble gas.", "properties": {"work of separation": {"bar": "missed, with an error in a change of 1.18 J/m², against a bar of 0.45 and 1.44 for predicting no change", "least_change_taken_as_resolved": "1.45 J/m²"}, "contact potential": {"bar": "missed, with an error in a change of 0.41 eV, against a bar of 0.30 and 0.82 for predicting no change", "least_change_taken_as_resolved": "0.45 eV"}}}, "warnings": ["Nothing tests how far the two crystals would react in time, or whether this interface could be grown. Other faces, endings or oxygen contents can give very different values."], "substrate": {"formula": "Ni3Se2", "space_group": "R32", "lattice_lengths_A": [5.96, 5.96, 7.173], "face": "(10-11)", "cells_in_the_ending": 1, "outer_planes_before_relaxing": "NiSe, Ni at 1.1 Å, NiSe at 2.1 Å", "on_the_relaxed_bare_face": "each element's outermost atom lies at a depth of 0.0 Å for Se and 0.3 Å for Ni", "bare_work_function_eV": 4.64}, "film": {"formula": "MgAg", "space_group": "Pm-3m", "lattice_lengths_A": [3.286, 3.286, 3.286], "face": "(100)", "cells_in_the_ending": 1, "outer_planes_before_relaxing": "Mg, Ag at 1.6 Å", "on_the_relaxed_bare_face": "each element's outermost atom lies at a depth of 0.0 Å for Mg and 1.5 Å for Ag", "note": "The lattice lengths are the unstrained crystal's, and the bare levels the strained film's.", "bare_work_function_eV": 3.54}, "fit": "8 cells of MgAg(100) on 5 of Ni₃Se₂(10-11), with [01-1] along [11-2-3], in 87.8 Å² and 139 atoms; the film is strained by +1.4% and +0.2% in the plane and −1.0% along its normal", "values": {"work_of_separation_J_per_m2": 1.48, "shortest_distance_across_A": 2.51, "contact_potential_eV": -1.09}, "standard_errors": {}, "definitions": {"work_of_separation_J_per_m2": "The energy to part the interface into two relaxed slabs, with the film still strained.", "shortest_distance_across_A": "The shortest distance between an atom of the substrate and one of the film.", "contact_potential_eV": "The film's work function less the substrate's, on the bare faces that join."}, "search": ["the learned potential PET-MAD, with D3's dispersion, relaxed 32 placings of 2 pairs of endings, and has a work of separation of 1.77 J/m² for this one", "Ni₃Se₂ ends, before relaxing and in one cell of its face, in NiSe, Ni at 1.1 Å, NiSe at 2.1 Å", "MgAg ends, before relaxing and in one cell of its face, in Mg, Ag at 1.6 Å"], "other_endings": ["in the same DFT with MgAg ending in Ag, Mg at 1.6 Å, which ranks 0.12 J/m² behind: contact potential −0.35 eV and work of separation 1.38 J/m², with a bare work function of 4.29 eV for MgAg and Ag–Se nearest across (its joined cell's furthest atom, of Ag, moved 0.54 Å)"], "bonding": "shortest distance across 2.51 Å (Mg–Se, the film's atom first); contacts within 1.17 times their covalent radii and 0.7 Å of both atoms' shortest: Mg–Se 10.3 per nm² at 2.51–3.03 Å, Mg–Ni 13.7 per nm² at 2.53–3.09 Å", "structure": {"cell_A": [[4.093, 8.379, 0.0], [-8.428, 4.19, 0.0], [0.0, 0.0, 38.4]], "symbols": "Se Ni Ni Ni Se Se Ni Ni Ni Se Se Ni Ni Ni Se Se Ni Ni Ni Se Se Ni Ni Ni Se Se Ni Ni Ni Se Se Ni Ni Ni Se Se Ni Ni Ni Se Se Ni Ni Ni Se Se Ni Ni Ni Se Se Ni Ni Ni Se Se Ni Ni Ni Se Se Ni Ni Ni Se Se Ni Ni Ni Se Se Ni Ni Ni Se Ag Mg Ag Mg Ag Mg Ag Mg Ag Mg Ag Mg Ag Mg Ag Mg Ag Mg Ag Mg Ag Mg Ag Mg Ag Mg Ag Mg Ag Mg Ag Mg Ag Mg Ag Mg Ag Mg Ag Mg Ag Mg Ag Mg Ag Mg Ag Mg Ag Mg Ag Mg Ag Mg Ag Mg Ag Mg Ag Mg Ag Mg Ag Mg", "substrate_atoms": 75, "positions_from_the_learned_potential_A": [[-3.29, 5.05, 7.22], [-0.04, 7.13, 7.53], [-1.19, 5.08, 8.37], [-3.31, 8.35, 9.46], [-1.25, 7.19, 9.49], [-3.22, 5.23, 11.51], [-0.14, 7.29, 11.54], [-1.15, 5.18, 12.58], [-3.29, 8.33, 13.62], [-1.22, 7.25, 13.65], [-3.19, 5.25, 15.76], [-0.09, 7.28, 15.67], [-1.09, 5.19, 16.81], [-3.19, 4.2, 18.03], [-0.97, 7.29, 17.89], [-3.33, 9.24, 7.22], [-4.18, 2.94, 7.53], [-1.23, 9.27, 8.37], [-7.45, 4.16, 9.46], [-5.4, 3.0, 9.49], [-3.27, 9.42, 11.51], [-4.28, 3.1, 11.54], [-1.19, 9.37, 12.58], [-7.42, 4.14, 13.62], [-5.34, 3.07, 13.66], [-3.24, 9.4, 15.71], [-4.24, 3.13, 15.75], [-1.14, 9.35, 16.76], [-3.16, 8.18, 17.79], [-5.29, 3.03, 17.88], [-7.48, 5.05, 7.22], [-4.23, 7.13, 7.53], [-5.38, 5.08, 8.37], [0.93, 4.16, 9.46], [-5.44, 7.19, 9.49], [-7.41, 5.23, 11.51], [-4.33, 7.29, 11.54], [-5.34, 5.18, 12.58], [0.96, 4.15, 13.61], [-5.4, 7.25, 13.65], [-7.34, 5.22, 15.69], [-4.33, 7.28, 15.72], [-5.29, 5.19, 16.89], [-7.35, 4.03, 17.8], [-5.33, 7.28, 17.95], [0.9, 5.05, 7.22], [-4.28, 11.32, 7.53], [-5.42, 9.27, 8.37], [0.88, 8.35, 9.46], [2.93, 7.19, 9.49], [0.97, 5.23, 11.51], [-4.38, 11.48, 11.54], [-5.38, 9.37, 12.58], [0.9, 8.32, 13.6], [2.98, 7.25, 13.66], [1.03, 5.22, 15.71], [-4.34, 11.45, 15.71], [-5.33, 9.38, 16.89], [0.96, 4.05, 17.77], [3.03, 7.28, 17.96], [0.86, 9.24, 7.22], [0.01, 2.94, 7.53], [-1.14, 0.89, 8.37], [-3.26, 4.16, 9.46], [-1.21, 3.0, 9.49], [0.92, 9.42, 11.51], [-0.09, 3.1, 11.54], [-1.1, 0.99, 12.58], [-3.24, 4.16, 13.64], [-1.17, 3.07, 13.64], [0.97, 9.45, 15.62], [-0.05, 3.09, 15.65], [-1.0, 0.96, 16.73], [1.02, 8.42, 17.71], [-1.17, 3.03, 17.74], [-1.11, 8.68, 31.18], [-3.22, 9.72, 29.66], [-1.11, 8.68, 28.02], [-3.22, 9.72, 26.42], [-1.11, 8.68, 24.79], [-3.22, 9.71, 23.2], [-1.16, 8.7, 21.58], [-3.18, 9.89, 19.72], [-3.16, 4.49, 31.18], [-5.26, 5.53, 29.66], [-3.16, 4.49, 28.02], [-5.26, 5.53, 26.42], [-3.16, 4.49, 24.79], [-5.22, 5.51, 23.16], [-3.24, 4.42, 21.43], [-5.38, 5.29, 19.73], [-0.03, 5.54, 31.18], [-2.13, 6.58, 29.66], [-0.03, 5.53, 28.02], [-2.13, 6.58, 26.42], [-0.02, 5.53, 24.79], [-2.18, 6.57, 23.17], [-0.05, 5.63, 21.69], [-2.35, 6.52, 19.95], [3.1, 6.58, 31.18], [1.0, 7.63, 29.66], [3.1, 6.58, 28.02], [1.0, 7.63, 26.42], [3.11, 6.58, 24.79], [1.0, 7.66, 23.23], [3.14, 6.58, 21.64], [0.97, 7.55, 20.07], [-2.07, 1.35, 31.18], [-4.18, 2.39, 29.66], [-2.07, 1.34, 28.02], [-4.18, 2.39, 26.42], [-2.07, 1.34, 24.79], [-4.17, 2.4, 23.18], [-2.01, 1.35, 21.67], [-3.85, 2.15, 19.84], [1.06, 2.39, 31.18], [-1.05, 3.44, 29.66], [1.06, 2.39, 28.02], [-1.05, 3.44, 26.42], [1.06, 2.39, 24.79], [-1.05, 3.46, 23.21], [1.14, 2.36, 21.62], [-0.92, 3.61, 20.16], [-4.24, 7.63, 31.18], [2.08, 4.49, 29.66], [-4.24, 7.63, 28.02], [2.08, 4.49, 26.42], [-4.24, 7.63, 24.79], [2.07, 4.49, 23.22], [-4.29, 7.65, 21.59], [2.07, 4.55, 20.04], [-6.29, 3.44, 31.18], [0.03, 0.3, 29.66], [-6.29, 3.44, 28.02], [0.04, 0.3, 26.42], [-6.29, 3.44, 24.79], [0.07, 0.29, 23.22], [-6.28, 3.38, 21.59], [-0.05, 0.43, 20.01]], "relaxed_positions_A": [[-3.29, 5.05, 7.22], [-0.04, 7.13, 7.53], [-1.19, 5.08, 8.37], [-3.31, 8.35, 9.46], [-1.25, 7.19, 9.49], [-3.22, 5.23, 11.51], [-0.14, 7.29, 11.54], [-1.15, 5.18, 12.58], [-3.3, 8.34, 13.62], [-1.22, 7.25, 13.65], [-3.18, 5.26, 15.76], [-0.07, 7.31, 15.67], [-1.08, 5.24, 16.82], [-3.18, 4.21, 18.04], [-0.98, 7.35, 17.86], [-3.33, 9.24, 7.22], [-4.18, 2.94, 7.53], [-1.23, 9.27, 8.37], [-7.45, 4.16, 9.46], [-5.4, 3.0, 9.49], [-3.27, 9.42, 11.51], [-4.28, 3.1, 11.54], [-1.19, 9.37, 12.58], [-7.42, 4.15, 13.62], [-5.34, 3.08, 13.66], [-3.23, 9.42, 15.69], [-4.21, 3.15, 15.75], [-1.12, 9.39, 16.73], [-3.16, 8.24, 17.78], [-5.28, 3.05, 17.85], [-7.48, 5.05, 7.22], [-4.23, 7.13, 7.53], [-5.38, 5.08, 8.37], [0.93, 4.16, 9.46], [-5.44, 7.19, 9.49], [-7.41, 5.23, 11.51], [-4.33, 7.29, 11.54], [-5.34, 5.18, 12.58], [0.96, 4.16, 13.61], [-5.4, 7.26, 13.65], [-7.32, 5.23, 15.69], [-4.31, 7.31, 15.72], [-5.27, 5.21, 16.89], [-7.33, 4.07, 17.81], [-5.3, 7.33, 17.91], [0.9, 5.05, 7.22], [-4.28, 11.32, 7.53], [-5.42, 9.27, 8.37], [0.88, 8.35, 9.46], [2.93, 7.19, 9.49], [0.97, 5.23, 11.51], [-4.38, 11.48, 11.54], [-5.38, 9.37, 12.58], [0.9, 8.33, 13.59], [2.99, 7.26, 13.66], [1.04, 5.24, 15.7], [-4.32, 11.48, 15.71], [-5.32, 9.42, 16.86], [0.98, 4.1, 17.77], [3.07, 7.32, 17.92], [0.86, 9.24, 7.22], [0.01, 2.94, 7.53], [-1.14, 0.89, 8.37], [-3.26, 4.16, 9.46], [-1.21, 3.0, 9.49], [0.92, 9.42, 11.51], [-0.09, 3.1, 11.54], [-1.1, 0.99, 12.58], [-3.24, 4.17, 13.64], [-1.17, 3.08, 13.64], [0.99, 9.46, 15.62], [-0.02, 3.11, 15.66], [-1.0, 0.99, 16.73], [1.03, 8.44, 17.72], [-1.14, 3.08, 17.72], [-1.11, 8.68, 31.21], [-3.22, 9.73, 29.69], [-1.11, 8.68, 28.05], [-3.21, 9.73, 26.45], [-1.11, 8.68, 24.82], [-3.22, 9.72, 23.24], [-1.2, 8.7, 21.59], [-3.2, 9.91, 19.76], [-3.16, 4.49, 31.21], [-5.26, 5.54, 29.69], [-3.16, 4.49, 28.05], [-5.26, 5.54, 26.45], [-3.15, 4.49, 24.82], [-5.22, 5.52, 23.2], [-3.25, 4.42, 21.44], [-5.39, 5.3, 19.73], [-0.03, 5.54, 31.21], [-2.13, 6.58, 29.69], [-0.02, 5.54, 28.05], [-2.13, 6.58, 26.45], [-0.02, 5.54, 24.82], [-2.18, 6.57, 23.2], [-0.05, 5.64, 21.72], [-2.38, 6.51, 19.89], [3.1, 6.59, 31.21], [1.0, 7.63, 29.69], [3.11, 6.59, 28.05], [1.0, 7.63, 26.45], [3.11, 6.58, 24.82], [0.99, 7.67, 23.26], [3.15, 6.58, 21.68], [0.97, 7.56, 20.09], [-2.07, 1.35, 31.21], [-4.18, 2.39, 29.69], [-2.07, 1.35, 28.05], [-4.18, 2.39, 26.45], [-2.07, 1.35, 24.82], [-4.17, 2.39, 23.21], [-2.0, 1.35, 21.7], [-3.84, 2.14, 19.84], [1.06, 2.4, 31.21], [-1.05, 3.44, 29.69], [1.06, 2.4, 28.05], [-1.05, 3.44, 26.45], [1.06, 2.39, 24.82], [-1.06, 3.46, 23.24], [1.15, 2.36, 21.66], [-0.9, 3.6, 20.16], [-4.24, 7.63, 31.21], [2.08, 4.49, 29.69], [-4.24, 7.63, 28.05], [2.08, 4.49, 26.45], [-4.24, 7.63, 24.82], [2.08, 4.49, 23.25], [-4.28, 7.67, 21.6], [2.07, 4.56, 20.06], [-6.29, 3.44, 31.21], [0.04, 0.3, 29.69], [-6.29, 3.44, 28.05], [0.04, 0.3, 26.45], [-6.28, 3.44, 24.82], [0.07, 0.29, 23.26], [-6.26, 3.38, 21.62], [-0.03, 0.41, 20.04]], "largest_force_eV_per_A": 0.017}, "run_times": ["structure search with the learned potential PET-MAD and D3 (139 atoms): 214 s on 16 vCPUs (AMD EPYC).", "r²SCAN+rVV10 relaxation of a slab in our DFT code, 5 runs (64 to 139 atoms): 69 to 492 s each on 16 vCPUs (AMD EPYC, Intel Xeon).", "r²SCAN+rVV10 single point of a slab in our DFT code, 5 runs (64 to 139 atoms): 39 to 424 s each on 16 vCPUs (AMD EPYC, Intel Xeon)."]}